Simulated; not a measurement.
{"formula": "RbInSn2Cl6", "space_group": "C2/c", "property": "electric field gradients and quadrupole couplings", "method": {"name": "r²SCAN+rVV10", "program": "dft", "known_error": "In our tests on 74 crystals, 83 quadrupole couplings of various elements lay typically 10% from the measured ones, and within 25% four times in five, though small ones can be far off."}, "notes": ["The gradients are for atoms at rest. Vzz is the tensor's principal value of largest size. A coupling is the size of eQVzz/h, for the isotope's tabulated quadrupole moment Q (Stone, IAEA, INDC(NDS)-0833, 2021). A site's number counts its element's sites in the structure's order.", "Spin–orbit coupling is left out, which can move the gradients at and beside In and Sn. In our tests it moved some heavy elements' by next to nothing, and Bi's in Bi₂Se₃ by over half.", "The remaining notes are on the crystal's structure and ground state.", "The gap of a halide in r²SCAN+rVV10 is typically 25 to 35% too narrow, by our tests."], "caution": "The crystal's structure or ground state is in some doubt; see the notes after the results.", "structure": {"cell": {"a": 14.291, "b": 9.664, "c": 11.079, "beta": 125.31}, "sites": [["Rb", "4e", 0, 0.2008, 0.25], ["In", "4e", 0, 0.6964, 0.25], ["Sn", "8f", 0.2081, 0.5184, 0.2078], ["Cl", "8f", 0.0947, 0.0751, 0.6846], ["Cl", "8f", 0.1266, 0.2816, 0.0877], ["Cl", "8f", 0.2216, 0.4294, 0.4361]], "relaxed_in": "r²SCAN+rVV10", "starting_structure": "a calculated one from the Alexandria database"}, "values": {"sites": {"Rb": {"Vzz_1e21_V_per_m2": 2.45, "asymmetry": 0.67, "isotope": "87Rb", "quadrupole_coupling_size_MHz": 7.91, "highest_NQR_line_MHz": 4.24}, "In": {"Vzz_1e21_V_per_m2": 4.18, "asymmetry": 0.37, "isotope": "115In", "quadrupole_coupling_size_MHz": 78.0, "highest_NQR_line_MHz": 12.9}, "Sn": {"Vzz_1e21_V_per_m2": -15.7, "asymmetry": 0.14}, "Cl1": {"Vzz_1e21_V_per_m2": 13.8, "asymmetry": 0.18, "Vzz_axis": "towards a neighbouring Sn", "isotope": "35Cl", "quadrupole_coupling_size_MHz": 27.3, "highest_NQR_line_MHz": 13.7}, "Cl2": {"Vzz_1e21_V_per_m2": 8.92, "asymmetry": 0.36, "Vzz_axis": "towards a neighbouring Sn", "isotope": "35Cl", "quadrupole_coupling_size_MHz": 17.6, "highest_NQR_line_MHz": 9.0}, "Cl3": {"Vzz_1e21_V_per_m2": 11.2, "asymmetry": 0.14, "Vzz_axis": "towards a neighbouring Sn", "isotope": "35Cl", "quadrupole_coupling_size_MHz": 22.2, "highest_NQR_line_MHz": 11.1}}}, "ground_state": {"method": "r²SCAN+rVV10", "program": "dft", "energy_above_hull_meV_per_atom": 71, "magnetic_order": "none"}, "notes_on_the_results": {"notes": ["By Löwdin's projections, Cl1's p orbital along the axis of Vzz holds 1.63 electrons, and the two across it 1.91 each on average; Cl2's p orbital along the axis of Vzz holds 1.69 electrons, and the two across it 1.89 each on average; Cl3's p orbital along the axis of Vzz holds 1.68 electrons, and the two across it 1.92 each on average. These counts move charge from anions to cations, so they compare only between sites with like neighbours, and to about 0.03 electron. In our tests such counts followed large changes of a gradient, but not always those of about 10%.", "The remaining notes are on the crystal's structure and ground state.", "The crystal's relaxation moved far from the starting structure."]}, "run_times": {"this_property": ["r²SCAN+rVV10 single point with electric field gradients (20 atoms, 60 k-points): 19 s on 16 vCPUs (Intel Xeon).", "r²SCAN+rVV10 single point (20 atoms, 60 k-points): 27 s on 16 vCPUs (Intel Xeon).", "Together these used 12 vCPU-minutes."]}}